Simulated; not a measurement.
{"formula": "Ca6N3I2Cl", "space_group": "P-3m1", "property": "electric field gradients and quadrupole couplings", "method": {"name": "r²SCAN", "program": "dft", "known_error": "In our tests on 74 crystals, 83 quadrupole couplings of various elements lay typically 10% from the measured ones, and within 25% four times in five, though small ones can be far off."}, "notes": ["The gradients are for atoms at rest. Vzz is the tensor's principal value of largest size. A coupling is the size of eQVzz/h, for the isotope's tabulated quadrupole moment Q (Stone, IAEA, INDC(NDS)-0833, 2021). A site's number counts its element's sites in the structure's order.", "Spin–orbit coupling is left out, which can move the gradients at and beside I. In our tests it moved some heavy elements' by next to nothing, and Bi's in Bi₂Se₃ by over half.", "The remaining notes are on the crystal's structure and ground state.", "The gap in r²SCAN is typically 20 to 30% too narrow, by our tests.", "With spin–orbit coupling a gap in r²SCAN is usually too narrow, so it needn't be nearer the real one than the gap without."], "values": {"sites": {"Ca1": {"Vzz_1e21_V_per_m2": 2.05, "asymmetry": 0.0, "isotope": "43Ca", "quadrupole_coupling_size_MHz": 2.02, "highest_NQR_line_MHz": 0.433}, "Ca2": {"Vzz_1e21_V_per_m2": 2.04, "asymmetry": 0.0, "isotope": "43Ca", "quadrupole_coupling_size_MHz": 2.01, "highest_NQR_line_MHz": 0.431}, "Ca3": {"Vzz_1e21_V_per_m2": 2.26, "asymmetry": 0.0, "isotope": "43Ca", "quadrupole_coupling_size_MHz": 2.22, "highest_NQR_line_MHz": 0.477}, "N1": {"Vzz_1e21_V_per_m2": 0.95, "asymmetry": 0.0, "isotope": "14N", "quadrupole_coupling_size_MHz": 0.47, "highest_NQR_line_MHz": 0.352}, "N2": {"Vzz_1e21_V_per_m2": 0.85, "asymmetry": 0.0, "isotope": "14N", "quadrupole_coupling_size_MHz": 0.419, "highest_NQR_line_MHz": 0.314}, "I": {"Vzz_1e21_V_per_m2": 25.5, "asymmetry": 0.0, "isotope": "127I", "quadrupole_coupling_size_MHz": 425, "highest_NQR_line_MHz": 127}, "Cl": {"Vzz_1e21_V_per_m2": 1.64, "asymmetry": 0.0, "Vzz_axis": "along c", "isotope": "35Cl", "quadrupole_coupling_size_MHz": 3.23, "highest_NQR_line_MHz": 1.62}}}, "structure": {"cell": {"a": 3.757, "c": 21.087}, "sites": [["Ca", "2c", 0, 0, 0.2895], ["Ca", "2d", "1/3", "2/3", 0.0569], ["Ca", "2d", "1/3", "2/3", 0.5965], ["N", "1a", 0, 0, 0], ["N", "2d", "1/3", "2/3", 0.3466], ["I", "2d", "1/3", "2/3", 0.8268], ["Cl", "1b", 0, 0, 0.5]], "relaxed_in": "r²SCAN", "starting_structure": "a calculated one, made by putting other elements into a structure from the Materials Project or the Crystallography Open Database and relaxing it with the learned potential PET-OMat"}, "ground_state": {"method": "r²SCAN", "program": "dft", "energy_above_hull_meV_per_atom": 9, "magnetic_order": "none"}, "notes_on_the_results": {"notes": ["By Löwdin's projections, Cl's p orbital along the axis of Vzz holds 1.82 electrons, and the two across it 1.85 each on average. These counts move charge from anions to cations, so they compare only between sites with like neighbours, and to about 0.03 electron. In our tests an imbalance of under 0.2 electron followed the gradient poorly."]}, "run_times": {"this_property": ["r²SCAN single point with electric field gradients (12 atoms, 200 k-points): 17 s on 4 vCPUs (Intel Xeon).", "r²SCAN single point (12 atoms, 200 k-points): 23 s on 4 vCPUs (Intel Xeon).", "Together these used 2.7 vCPU-minutes."]}}